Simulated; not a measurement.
{"formula": "Bi2O3", "space_group": "Pbcn", "property": "band gap under pressure", "method": {"name": "r²SCAN, from cells of slightly less and more volume with the shape and atoms relaxed, at 0 K", "program": "dft", "known_error": "In our tests of r²SCAN on nine mostly stiff crystals without moments, the gap's dE/d ln V was on average 1.0 eV from the measured one and its dE/dP 7 meV per GPa, though a soft crystal's error per GPa can be many times that."}, "notes": ["The slopes leave out spin–orbit coupling, which can change them.", "The remaining notes are on the crystal's structure and ground state.", "With spin–orbit coupling a gap in r²SCAN is usually too narrow, so it needn't be nearer the real one than the gap without."], "caution": "Some of these results are doubtful; see the notes after them.", "structure": {"cell": {"a": 12.097, "b": 5.287, "c": 5.511}, "sites": [["Bi", "8d", 0.1248, 0.2052, 0.0533], ["O", "4c", 0, 0.9538, 0.25], ["O", "8d", 0.2006, 0.1166, 0.4098]], "relaxed_in": "r²SCAN", "starting_structure": "a calculated one from the Alexandria database"}, "values": {"gap_slope_with_pressure_meV_per_GPa": null, "gap_slope_with_log_volume_eV": null, "least_direct_gap_slope_with_log_volume_eV": null, "hydrostatic_bulk_modulus_GPa": 23.8}, "measured": ["Measured on Bi2O3 (alpha, monoclinic, P21/c): bulk modulus 85.4 GPa (powder, 300 K, high-pressure synchrotron XRD)."], "ground_state": {"method": "r²SCAN", "program": "dft", "energy_above_hull_meV_per_atom": 6, "band_gap_eV": 2.39, "band_gap_with_spin_orbit_eV": 2.29, "magnetic_order": "none"}, "notes_on_the_results": {"notes": ["With 2% less and more volume (steps of 0.02 in ln V), and the shape and atoms relaxed, the pressure changes by +0.51 and −0.44 GPa, which is a bulk modulus of 23.8 GPa. Each 1% of volume changes a by 0.05%, b by 0.81% and c by 0.14%.", "The r²SCAN gap changes by +42 meV when squeezed and by −27 meV when stretched. Those make no single slope. The squeezed side alone gives a dE/d ln V of −2.08 eV and the stretched side −1.35, and neither counts as a result.", "The least direct gap changes by +52 meV when squeezed and by −35 meV when stretched. Those make no single slope. The squeezed side alone gives a dE/d ln V of −2.61 eV and the stretched side −1.77, and neither counts as a result.", "The remaining notes are on the crystal's structure and ground state.", "The crystal lies 6 meV per atom above another structure of this formula, a measured one (COD 1526458) in space group P2_1/c.", "Without spin–orbit coupling, a wide gap in r²SCAN of an oxide of Bi is typically within about 10% of the measured edge of absorption."]}, "run_times": {"this_property": ["r²SCAN relaxation in a fixed cell, 6 runs (20 atoms, 147 k-points): from 12 s (1 step) to 25 s (5 steps) on 16 vCPUs (AMD EPYC), summing to 2.0 min.", "r²SCAN single point with band energies, 3 runs (20 atoms, bands at 34 k-points): from 7 s (24 k-points) to 9 s (36 k-points) on 16 vCPUs (AMD EPYC), summing to 24 s.", "Together these used 38 vCPU-minutes."]}}